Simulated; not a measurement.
{"material": "amorphous B₀.₇Ga₀.₃O₁.₅ on monolayer MoS₂", "family": "amorphous insulators on monolayer channels", "design": {"channel": "MoS2", "host": "B", "guest": "Ga", "share": 0.3, "nitrogen": 0}, "what": "one periodic stack of amorphous B₀.₇Ga₀.₃O₁.₅ and monolayer MoS₂, with two interfaces", "formula": "Ga17Mo12B39H8O88S24", "method": "A stack is periodic, with one perfect trigonal prismatic sheet of 12 formula units between the two faces of a film of the insulator. The film was melted and quenched alone by the learned potential PET-MAD, with every mass set to 25 u, and four hydrogens on each face, which extra anions balance (two H₂O in an oxide). Restraints kept it within 21 Å, the anions apart, and each hydrogen on an anion near its face. That potential, with D3's dispersion, laid the sheet on the film and set the stack's height. Then r²SCAN+rVV10 relaxed its atoms for up to about eight steps at Γ, and r²SCAN at one other k-point lined up the sheet and the film's middle by the potentials at their atoms. The insulator's edges are medians over 6 cells of the glass alone, which PET-MAD quenched and r²SCAN relaxed. They are from PBE0 with 1/ε∞ of exact exchange, in one snapshot of PET-MAD's zero-point and 300 K vibrations. The sheet is cut from the 2H crystal, as r²SCAN+rVV10 relaxes that. Its edges are the free sheet's in HSE06, each moved as spin–orbit coupling moves r²SCAN's. The code is our DFT code, but for the crystal, the spin–orbit shifts and the glass's ε∞, which are VASP's.", "check_against_measurements": {"summary": "This method failed its check, against 20 barriers for holes by photoemission on MoS₂ and WS₂ of one or more layers. A change of insulator was 1.31 eV off (root mean square), where 0.5 was allowed and predicting no change gives 1.28. The values were 1.0 eV off, and the worst, one each of TiO₂ and ZnO, 2.5 eV. Three changes of channel on silica were 0.95 eV off, against 0.57. Six conduction edges by internal photoemission were from 0.4 eV too low to 1.4 eV too high. These figures are from before hydrogen was tethered to the anions in the melt. The channel's gap, which the barrier for electrons subtracts, is unchecked, as are the density, the permittivity and the bonds.", "properties": {}}, "caveats": ["The barriers rest on the dipoles of the film's faces, which the potential and the assumed amount of hydrogen set, and the standard errors leave that out. The potential feels no long-range field, and nothing keeps a film unpolarised. So a stack's barriers are for the film's middle, between faces whose own can differ by 2 eV. An insulator that is grown on a sheet may meet it quite differently, and its screening of the sheet's gap isn't included.", "A stack has a gap if r²SCAN gives it over 0.3 eV at its one k-point. The others are averaged in, and the mean is unsound if they are the majority.", "By our own rule, a cell is partly crystallised if its cations' strongest Bragg peak is over half a perfect crystal's. Glassy ones have 0.15 to 0.4 of it, and some lie between.", "The hybrid's gaps of these glasses can miss those of real films by about 2 eV either way. Silica's is 9.9 eV against a measured 8.9 (Afanas'ev and Stesmans, 2000).", "The quick quench leaves defects in some films, such as molecules of water, or silicon with under four anions."], "this_stack": {"electron_barrier_ev": 2.919, "hole_barrier_ev": 2.997, "r2scan_gap_at_one_k_point_ev": 2.108}, "mean_of_all_stacks": {"electron_barrier_ev": 2.111, "hole_barrier_ev": 3.804, "percent_with_a_gap": 93.75}, "partly_crystallised": false, "strongest_bragg_peak_of_the_cations": 0.201, "closest_pair_across_without_hydrogen": {"atoms": "S–O", "angstrom": 2.93}, "hydrogens_on_no_anion": 0, "oxygens_with_two_or_more_hydrogens": 1, "quench_ps": 15.9, "structure_from_learned_potential": {"lattice_angstrom": [[11.0, 0.0, 0.0], [-5.5, 9.526, 0.0], [0.0, 0.0, 26.828]], "sites_fractional": [["Mo", 0.1809, 0.6872, 0.0568], ["S", 0.8472, 0.3535, 0.998], ["S", 0.8455, 0.3516, 0.1137], ["Mo", 0.3478, 0.0197, 0.0567], ["S", 0.0147, 0.6869, 0.9987], ["S", 0.0136, 0.6869, 0.1145], ["Mo", 0.1806, 0.1866, 0.0567], ["S", 0.8475, 0.8534, 0.9981], ["S", 0.8486, 0.857, 0.1131], ["Mo", 0.3475, 0.5202, 0.057], ["S", 0.015, 0.1877, 0.9982], ["S", 0.0129, 0.1865, 0.1142], ["Mo", 0.5142, 0.8548, 0.056], ["S", 0.1815, 0.5211, 0.9989], ["S", 0.1798, 0.5199, 0.1149], ["Mo", 0.5131, 0.3524, 0.0568], ["S", 0.1817, 0.02, 0.9993], ["S", 0.1807, 0.0199, 0.1145], ["Mo", 0.6809, 0.6876, 0.0561], ["S", 0.3476, 0.3537, 0.999], ["S", 0.347, 0.353, 0.115], ["Mo", 0.8471, 0.0212, 0.0554], ["S", 0.5133, 0.6867, 0.9986], ["S", 0.5159, 0.6902, 0.114], ["Mo", 0.6794, 0.1859, 0.0556], ["S", 0.3466, 0.8531, 0.9985], ["S", 0.348, 0.8538, 0.1146], ["Mo", 0.8474, 0.5198, 0.0563], ["S", 0.5126, 0.1868, 0.9984], ["S", 0.5143, 0.1864, 0.1144], ["Mo", 0.0143, 0.8534, 0.0563], ["S", 0.6797, 0.5191, 0.9987], ["S", 0.6807, 0.5203, 0.1143], ["Mo", 0.0135, 0.3532, 0.0564], ["S", 0.6798, 0.0199, 0.9975], ["S", 0.6813, 0.0215, 0.1136], ["Ga", 0.498, 0.4091, 0.5235], ["Ga", 0.9874, 0.8685, 0.6299], ["B", 0.1302, 0.775, 0.6888], ["B", 0.3045, 0.6322, 0.4461], ["O", 0.8195, 0.0802, 0.565], ["O", 0.1534, 0.2623, 0.436], ["O", 0.4205, 0.2505, 0.8399], ["O", 0.4037, 0.7523, 0.4756], ["B", 0.562, 0.9903, 0.236], ["Ga", 0.1886, 0.089, 0.5278], ["B", 0.7827, 0.4356, 0.5728], ["B", 0.5277, 0.6251, 0.7418], ["O", 0.2354, 0.0948, 0.8042], ["O", 0.9489, 0.1976, 0.7844], ["Ga", 0.3568, 0.0298, 0.288], ["O", 0.4655, 0.0379, 0.6215], ["O", 0.7984, 0.9998, 0.3407], ["O", 0.2086, 0.5368, 0.7078], ["O", 0.5934, 0.5571, 0.4807], ["O", 0.6127, 0.9015, 0.2282], ["O", 0.5755, 0.2259, 0.6795], ["O", 0.4594, 0.0556, 0.3437], ["Ga", 0.8184, 0.2529, 0.2509], ["B", 0.2897, 0.2313, 0.8291], ["Ga", 0.2855, 0.8933, 0.5975], ["B", 0.1014, 0.6052, 0.3915], ["Ga", 0.8053, 0.6845, 0.2801], ["B", 0.2899, 0.481, 0.721], ["B", 0.068, 0.5111, 0.7957], ["O", 0.1373, 0.2855, 0.6389], ["O", 0.4359, 0.0435, 0.8084], ["O", 0.8419, 0.7264, 0.4956], ["O", 0.1427, 0.8262, 0.7356], ["O", 0.8033, 0.419, 0.5239], ["O", 0.9935, 0.863, 0.5614], ["Ga", 0.8255, 0.3198, 0.3899], ["B", 0.9928, 0.1232, 0.2544], ["B", 0.7439, 0.4203, 0.3171], ["B", 0.1268, 0.5467, 0.6718], ["O", 0.1624, 0.87, 0.6493], ["O", 0.0594, 0.1271, 0.571], ["O", 0.7182, 0.7235, 0.8308], ["O", 0.7252, 0.298, 0.4454], ["O", 0.4526, 0.567, 0.218], ["O", 0.0795, 0.6377, 0.6788], ["B", 0.1571, 0.4021, 0.6119], ["O", 0.4839, 0.8483, 0.3334], ["O", 0.2382, 0.3824, 0.2475], ["B", 0.5038, 0.9714, 0.3618], ["O", 0.5365, 0.5135, 0.3822], ["O", 0.7908, 0.3233, 0.3198], ["O", 0.0874, 0.4668, 0.6304], ["O", 0.7264, 0.9552, 0.4908], ["O", 0.895, 0.1465, 0.2351], ["O", 0.9419, 0.4104, 0.778], ["O", 0.7292, 0.4668, 0.6714], ["B", 0.6802, 0.8695, 0.7509], ["O", 0.0393, 0.6554, 0.3592], ["B", 0.0772, 0.1138, 0.4357], ["O", 0.231, 0.6767, 0.4104], ["O", 0.9978, 0.2493, 0.513], ["O", 0.5068, 0.6328, 0.8769], ["O", 0.0794, 0.0403, 0.8882], ["O", 0.678, 0.317, 0.5999], ["O", 0.0707, 0.1942, 0.2961], ["O", 0.0232, 0.0266, 0.2339], ["Ga", 0.522, 0.1388, 0.5598], ["B", 0.2, 0.3814, 0.8015], ["B", 0.4969, 0.6008, 0.4055], ["O", 0.6616, 0.721, 0.2978], ["O", 0.3092, 0.2885, 0.5169], ["O", 0.427, 0.5474, 0.7068], ["O", 0.0977, 0.0369, 0.4698], ["B", 0.0749, 0.7566, 0.3235], ["O", 0.0754, 0.8484, 0.8146], ["B", 0.8213, 0.5836, 0.6442], ["O", 0.2387, 0.371, 0.7541], ["Ga", 0.6473, 0.8319, 0.345], ["O", 0.5154, 0.6978, 0.5624], ["O", 0.5606, 0.277, 0.5091], ["O", 0.3134, 0.0427, 0.5545], ["Ga", 0.6022, 0.7341, 0.2315], ["O", 0.5992, 0.0464, 0.5307], ["Ga", 0.3381, 0.771, 0.2858], ["B", 0.5083, 0.0826, 0.6702], ["O", 0.2806, 0.6128, 0.2553], ["O", 0.9949, 0.0091, 0.7905], ["Ga", 0.5686, 0.0337, 0.7678], ["O", 0.5979, 0.7465, 0.4071], ["O", 0.7485, 0.7499, 0.5738], ["O", 0.7658, 0.7234, 0.2143], ["O", 0.7657, 0.6095, 0.4202], ["O", 0.9804, 0.7853, 0.303], ["O", 0.5892, 0.8837, 0.7812], ["O", 0.7305, 0.1997, 0.7728], ["O", 0.8716, 0.7115, 0.6635], ["B", 0.7321, 0.6333, 0.4677], ["O", 0.2605, 0.7324, 0.578], ["B", 0.1731, 0.3325, 0.2924], ["Ga", 0.5743, 0.8776, 0.4519], ["O", 0.9802, 0.0432, 0.3986], ["O", 0.9173, 0.4193, 0.2208], ["B", 0.6037, 0.65, 0.5714], ["B", 0.0795, 0.1497, 0.6243], ["B", 0.103, 0.7673, 0.7823], ["B", 0.8687, 0.2643, 0.7779], ["Ga", 0.3395, 0.6531, 0.5427], ["B", 0.5754, 0.6485, 0.8329], ["O", 0.6438, 0.7455, 0.7275], ["O", 0.6928, 0.4313, 0.3624], ["B", 0.6627, 0.5208, 0.3886], ["B", 0.712, 0.0269, 0.5294], ["O", 0.8579, 0.5589, 0.5967], ["O", 0.2197, 0.5348, 0.4856], ["O", 0.1617, 0.4758, 0.8167], ["O", 0.5798, 0.9972, 0.4037], ["B", 0.3825, 0.121, 0.8175], ["B", 0.9534, 0.1516, 0.5479], ["O", 0.2135, 0.8298, 0.3061], ["B", 0.6599, 0.3375, 0.6516], ["O", 0.3632, 0.5569, 0.4178], ["B", 0.7015, 0.3303, 0.4905], ["O", 0.4151, 0.93, 0.2442], ["O", 0.4827, 0.992, 0.7066], ["Ga", 0.1878, 0.3601, 0.504], ["O", 0.5, 0.5821, 0.7906], ["B", 0.9167, 0.0641, 0.7711], ["O", 0.2377, 0.4521, 0.571], ["O", 0.5659, 0.5105, 0.58], ["B", 0.8585, 0.778, 0.5431], ["O", 0.3126, 0.1515, 0.266], ["O", 0.9158, 0.2138, 0.3842], ["B", 0.3264, 0.5237, 0.2404], ["B", 0.8957, 0.0813, 0.374], ["O", 0.8104, 0.9833, 0.7398], ["O", 0.207, 0.4175, 0.3328], ["O", 0.6332, 0.1308, 0.2394], ["B", 0.0908, 0.9765, 0.804], ["Ga", 0.111, 0.3567, 0.3894], ["O", 0.0191, 0.4621, 0.4021], ["O", 0.2281, 0.3068, 0.8376], ["O", 0.756, 0.4992, 0.2772], ["O", 0.0989, 0.6483, 0.7979], ["O", 0.0426, 0.0419, 0.6545], ["H", 0.9657, 0.9804, 0.2053], ["H", 0.8797, 0.4771, 0.2322], ["H", 0.7488, 0.653, 0.1892], ["H", 0.2197, 0.1064, 0.2512], ["H", 0.1026, 0.0163, 0.92], ["H", 0.0568, 0.1127, 0.895], ["H", 0.7616, 0.7686, 0.8616], ["H", 0.4064, 0.584, 0.8731]]}, "structure_after_r2scan": {"lattice_angstrom": [[11.0, 0.0, 0.0], [-5.5, 9.526, 0.0], [0.0, 0.0, 26.828]], "sites_fractional": [["Mo", 0.2708, 0.7427, 0.0553], ["S", 0.9374, 0.4099, 0.9967], ["S", 0.9384, 0.4095, 0.113], ["Mo", 0.4381, 0.0762, 0.0554], ["S", 0.104, 0.7422, 0.997], ["S", 0.1042, 0.7426, 0.1137], ["Mo", 0.2705, 0.2427, 0.0555], ["S", 0.9368, 0.909, 0.9968], ["S", 0.9375, 0.9097, 0.1129], ["Mo", 0.4372, 0.5757, 0.0554], ["S", 0.1037, 0.2431, 0.9973], ["S", 0.1032, 0.2428, 0.1135], ["Mo", 0.6043, 0.9098, 0.0554], ["S", 0.2718, 0.5768, 0.9968], ["S", 0.2705, 0.576, 0.1135], ["Mo", 0.6031, 0.4085, 0.0555], ["S", 0.2715, 0.0761, 0.9974], ["S", 0.2704, 0.0756, 0.1136], ["Mo", 0.7704, 0.7428, 0.0552], ["S", 0.4369, 0.4087, 0.9973], ["S", 0.4366, 0.4087, 0.1137], ["Mo", 0.9367, 0.076, 0.0551], ["S", 0.6038, 0.7429, 0.9972], ["S", 0.6041, 0.7432, 0.1136], ["Mo", 0.7711, 0.2432, 0.0552], ["S", 0.4378, 0.9095, 0.9972], ["S", 0.4374, 0.9094, 0.1136], ["Mo", 0.9378, 0.5759, 0.0553], ["S", 0.6042, 0.2428, 0.9971], ["S", 0.6044, 0.2426, 0.1138], ["Mo", 0.1037, 0.9088, 0.0551], ["S", 0.7701, 0.5754, 0.9973], ["S", 0.7706, 0.5756, 0.1134], ["Mo", 0.1042, 0.4101, 0.055], ["S", 0.7701, 0.076, 0.9969], ["S", 0.7708, 0.0768, 0.1136], ["Ga", 0.4722, 0.377, 0.5196], ["Ga", 0.9594, 0.8343, 0.6235], ["B", 0.1096, 0.7617, 0.6893], ["B", 0.2647, 0.6141, 0.4529], ["O", 0.7902, 0.0476, 0.5621], ["O", 0.1388, 0.248, 0.4357], ["O", 0.3955, 0.2499, 0.8414], ["O", 0.3747, 0.7226, 0.4823], ["B", 0.5395, 0.9806, 0.236], ["Ga", 0.1651, 0.0626, 0.526], ["B", 0.7613, 0.4032, 0.5682], ["B", 0.5294, 0.6234, 0.7567], ["O", 0.2054, 0.0977, 0.8064], ["O", 0.9295, 0.2071, 0.7896], ["Ga", 0.3292, 0.0141, 0.2871], ["O", 0.4446, 0.0099, 0.6188], ["O", 0.766, 0.9896, 0.3473], ["O", 0.24, 0.5368, 0.6854], ["O", 0.5602, 0.5238, 0.4767], ["O", 0.5903, 0.8932, 0.2259], ["O", 0.5594, 0.1971, 0.6764], ["O", 0.4288, 0.0405, 0.3435], ["Ga", 0.7948, 0.2419, 0.2528], ["B", 0.2561, 0.2278, 0.8409], ["Ga", 0.2636, 0.8678, 0.5968], ["B", 0.079, 0.6016, 0.3959], ["Ga", 0.796, 0.6912, 0.2835], ["B", 0.3034, 0.4899, 0.7171], ["B", 0.0472, 0.5172, 0.793], ["O", 0.053, 0.2373, 0.6367], ["O", 0.4074, 0.0522, 0.7998], ["O", 0.81, 0.6936, 0.4877], ["O", 0.0989, 0.8194, 0.7328], ["O", 0.7804, 0.3855, 0.5192], ["O", 0.9655, 0.8284, 0.5546], ["Ga", 0.8196, 0.3086, 0.3878], ["B", 0.9721, 0.1143, 0.2531], ["B", 0.7194, 0.4161, 0.3169], ["B", 0.1256, 0.5399, 0.6677], ["O", 0.1359, 0.8446, 0.6462], ["O", 0.0292, 0.095, 0.5674], ["O", 0.6853, 0.7003, 0.8523], ["O", 0.7015, 0.2855, 0.438], ["O", 0.4433, 0.5641, 0.2163], ["O", 0.0903, 0.6311, 0.6882], ["B", 0.0996, 0.3655, 0.6134], ["O", 0.4581, 0.8368, 0.3325], ["O", 0.2283, 0.3737, 0.2449], ["B", 0.4694, 0.9541, 0.3626], ["O", 0.4763, 0.4877, 0.3792], ["O", 0.7702, 0.3215, 0.3215], ["O", 0.0439, 0.4438, 0.6331], ["O", 0.6956, 0.9216, 0.4876], ["O", 0.8673, 0.1314, 0.2367], ["O", 0.9168, 0.4146, 0.779], ["O", 0.7164, 0.4349, 0.6676], ["B", 0.6664, 0.8704, 0.762], ["O", 0.0208, 0.6566, 0.3642], ["B", 0.0629, 0.0998, 0.4335], ["O", 0.1973, 0.6742, 0.4224], ["O", 0.9664, 0.2168, 0.5094], ["O", 0.4615, 0.567, 0.8908], ["O", 0.1854, 0.1577, 0.8945], ["O", 0.6577, 0.2849, 0.5957], ["O", 0.0545, 0.1873, 0.2933], ["O", 0.004, 0.02, 0.2311], ["Ga", 0.4983, 0.1108, 0.5566], ["B", 0.1916, 0.3936, 0.7961], ["B", 0.4434, 0.5778, 0.4024], ["O", 0.6438, 0.7171, 0.2986], ["O", 0.2818, 0.2632, 0.5191], ["O", 0.4465, 0.5591, 0.7162], ["O", 0.0823, 0.0197, 0.4667], ["B", 0.056, 0.7534, 0.3268], ["O", 0.0489, 0.8507, 0.8136], ["B", 0.8031, 0.5508, 0.6394], ["O", 0.2281, 0.3786, 0.7489], ["Ga", 0.6182, 0.8188, 0.3469], ["O", 0.4831, 0.6533, 0.5648], ["O", 0.5363, 0.2469, 0.5045], ["O", 0.2897, 0.0147, 0.5524], ["Ga", 0.5903, 0.7314, 0.2313], ["O", 0.5707, 0.0145, 0.5265], ["Ga", 0.3162, 0.7586, 0.2834], ["B", 0.4877, 0.054, 0.6677], ["O", 0.2646, 0.601, 0.2533], ["O", 0.9646, 0.0137, 0.8051], ["Ga", 0.5447, 0.0317, 0.7668], ["O", 0.5456, 0.7204, 0.406], ["O", 0.7219, 0.7152, 0.568], ["O", 0.762, 0.7327, 0.2167], ["O", 0.7158, 0.5907, 0.4097], ["O", 0.9668, 0.7941, 0.3095], ["O", 0.5641, 0.8827, 0.7856], ["O", 0.7072, 0.1986, 0.7734], ["O", 0.852, 0.6784, 0.6586], ["B", 0.6948, 0.605, 0.4601], ["O", 0.2366, 0.702, 0.5839], ["B", 0.1615, 0.3237, 0.2898], ["Ga", 0.5339, 0.8544, 0.4534], ["O", 0.9655, 0.0305, 0.3964], ["O", 0.8896, 0.405, 0.2207], ["B", 0.578, 0.6117, 0.5694], ["B", 0.0286, 0.11, 0.6211], ["B", 0.0724, 0.7678, 0.7808], ["B", 0.8455, 0.2684, 0.7798], ["Ga", 0.3075, 0.6158, 0.5486], ["B", 0.5441, 0.613, 0.8489], ["O", 0.653, 0.7444, 0.7492], ["O", 0.6251, 0.4065, 0.3519], ["B", 0.6052, 0.4966, 0.3806], ["B", 0.6841, 0.9945, 0.5264], ["O", 0.838, 0.5272, 0.5915], ["O", 0.1846, 0.5085, 0.4909], ["O", 0.1519, 0.4905, 0.8072], ["O", 0.5317, 0.9726, 0.4072], ["B", 0.3561, 0.129, 0.8141], ["B", 0.9235, 0.1185, 0.544], ["O", 0.1887, 0.8127, 0.3045], ["B", 0.6438, 0.3063, 0.6477], ["O", 0.3092, 0.5345, 0.4173], ["B", 0.6774, 0.3044, 0.4851], ["O", 0.3919, 0.9188, 0.2429], ["O", 0.4606, 0.9663, 0.7051], ["Ga", 0.1573, 0.3323, 0.5058], ["O", 0.4815, 0.5675, 0.8031], ["B", 0.8944, 0.0713, 0.7802], ["O", 0.1912, 0.4133, 0.5749], ["O", 0.5471, 0.4737, 0.5767], ["B", 0.8299, 0.7435, 0.536], ["O", 0.2892, 0.138, 0.2644], ["O", 0.9138, 0.2105, 0.3819], ["B", 0.3154, 0.516, 0.2383], ["B", 0.8801, 0.0724, 0.3748], ["O", 0.7909, 0.9897, 0.7483], ["O", 0.1994, 0.4077, 0.3303], ["O", 0.6095, 0.1207, 0.2423], ["B", 0.0653, 0.9799, 0.806], ["Ga", 0.1166, 0.3607, 0.3898], ["O", 0.0089, 0.4556, 0.3993], ["O", 0.2123, 0.324, 0.8353], ["O", 0.7634, 0.5119, 0.2798], ["O", 0.0742, 0.653, 0.7972], ["O", 0.9996, 0.0017, 0.65], ["H", 0.9383, 0.9661, 0.205], ["H", 0.8635, 0.4685, 0.236], ["H", 0.7576, 0.668, 0.191], ["H", 0.1964, 0.0954, 0.2494], ["H", 0.2398, 0.1348, 0.9178], ["H", 0.1543, 0.2145, 0.9124], ["H", 0.7185, 0.7233, 0.886], ["H", 0.3653, 0.5045, 0.8812]]}, "definitions": "The barrier for holes is the channel's valence edge less the insulator's, and that for electrons is the insulator's conduction edge less the channel's. By our own rule, the glass's valence edge passes over one filled level for every 20 anions, which in oxides usually puts it 0.2 to 0.7 eV under the highest, and with nitrogen can put it further. Its conduction edge passes over up to as many empty levels that are spread over fewer than ten atoms.", "run_times": ["r²SCAN and HSE06 on the channel in our DFT code, 2 runs (3 to 12 atoms): 8 to 30 s each on 16 vCPUs (AMD EPYC, Intel Xeon).", "melt, quench and vibrations of the glass with PET-MAD, 6 runs (125 atoms): 2,180 to 3,093 s each on 4 vCPUs (AMD EPYC).", "r²SCAN relaxation of the glass in our DFT code, 6 runs (125 atoms): 155 to 1,099 s each on 16 vCPUs (AMD EPYC, Intel Xeon).", "levels of the glass in our DFT code, once with HSE06 and twice with dielectric-dependent PBE0, 6 runs (125 atoms): 284 to 524 s each on 16 vCPUs (AMD EPYC).", "melt and quench of the film with PET-MAD, 16 runs (152 atoms): 1,976 to 7,142 s each on 4 vCPUs (AMD EPYC).", "relaxation of the sheet on the film with PET-MAD and D3, 16 runs (188 atoms): 478 to 788 s each on 4 vCPUs (AMD EPYC, Intel Xeon).", "r²SCAN+rVV10 relaxation of the stack in our DFT code, 16 runs (188 atoms): 61 to 130 s each on 16 vCPUs (AMD EPYC)."]}